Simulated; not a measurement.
{"formula": "GaAsO3", "space_group": "R3m", "property": "band gap under pressure", "method": {"name": "r²SCAN, from cells of slightly less and more volume with the shape and atoms relaxed, at 0 K", "program": "dft", "known_error": "In our tests of r²SCAN on nine mostly stiff crystals without moments, the gap's dE/d ln V was on average 1.0 eV from the measured one and its dE/dP 7 meV per GPa, though a soft crystal's error per GPa can be many times that."}, "notes": ["The remaining notes are on the crystal's structure and ground state.", "The gap in r²SCAN is typically 20 to 30% too narrow, by our tests."], "caution": "Some of these results are doubtful; see the notes after them.", "values": {"gap_slope_with_pressure_meV_per_GPa": 115, "gap_slope_with_log_volume_eV": -10.9, "least_direct_gap_slope_with_log_volume_eV": -13.2, "hydrostatic_bulk_modulus_GPa": 95.0}, "structure": {"cell": {"a": 5.452, "c": 7.257}, "sites": [["Ga", "3a", 0, 0, 0], ["As", "3a", 0, 0, 0.3761], ["O", "9b", 0.1811, 0.8189, 0.8904]], "relaxed_in": "r²SCAN", "starting_structure": "a calculated one from the Open Quantum Materials Database"}, "ground_state": {"method": "r²SCAN", "program": "dft", "energy_above_hull_meV_per_atom": 86, "band_gap_eV": 3.41, "magnetic_order": "none"}, "notes_on_the_results": {"notes": ["With 2% less and more volume (steps of 0.02 in ln V), and the shape and atoms relaxed, the pressure changes by +2.01 and −1.79 GPa, which is a bulk modulus of 95.0 GPa. Each 1% of volume changes a by 0.20% and c by 0.60%.", "The r²SCAN gap changes by +223 meV when squeezed and by −213 meV when stretched, so dE/d ln V is −10.91 eV and dE/dP is 114.8 meV per GPa.", "The least direct gap changes by +271 meV when squeezed and by −259 meV when stretched, so its dE/d ln V is −13.24 eV and its dE/dP is 139.4 meV per GPa.", "In this method a strain lowers the structure's energy, so it is mechanically unstable, and these results are for it with its symmetry kept."]}, "run_times": {"this_property": ["r²SCAN relaxation in a fixed cell, 5 runs (5 atoms, 686 k-points): from 16 s (1 step) to 32 s (5 steps) on 4 vCPUs (Intel Xeon), summing to 2.0 min.", "r²SCAN single point with band energies, 3 runs (5 atoms, 175 k-points, bands at 57 k-points): 6 s each on 4 vCPUs (Intel Xeon), summing to 18 s.", "Together these used 9.1 vCPU-minutes."]}}